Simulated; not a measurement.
{"material": "A free film of θ (C2/m) Al2O3 with (010) faces, 7 layers of cations thick, at its crystal's own lattice, bare", "series": ["A free film of θ (C2/m) Al2O3 with (010) faces, at its crystal's own lattice, bare. What changes is the thickness."], "method": "Plane-wave PAW DFT in VASP 6.6.1, with static nuclei and a 600 eV cutoff, on a neutral periodic film of Al28O42 with 14 Å of vacuum and a dipole correction. It was cut from the crystal's r²SCAN+rVV10 structure (indexed on a cell of 11.771, 2.904 and 5.610 Å at 90.0°, 104.0° and 90.0°), with a face of 5.610 × 11.747 Å at 76.4°. Energies are on a 2×1 k-mesh that is shifted off Γ. Levels are on a 2×2 one with Γ, which can miss a band's edge, and so are HSE06's energies, as differences from r²SCAN+rVV10's. One-shot HSE06 is HSE06's energy and levels on r²SCAN+rVV10's orbitals, without self-consistency. There is no vibrational energy, substrate or electrode. The learned potential PET-MAD, with an electrostatic term of ours, relaxed 2044 arrangements of a face on 4 cuts of the crystal, with the inside held, and then 119 whole films. It also relaxed 18 starts made from the forms that like films take at another thickness or strain, in a smaller cell or in a like compound. With steps from PET-MAD, r²SCAN+rVV10 relaxed 10 structures, and this is the lowest that keeps the phase. The others ended +0.06, +0.07, -0.22, +0.38, +0.85, +1.44, +1.66, +1.82 and +1.84 eV from it. No larger cell was searched, and no other phase unless this film or a like one fell into it. Every atom was free, with no symmetry. The other functionals' values are single points on that structure and on its crystal's. By our own marks, a film keeps its phase if at most a twentieth of its middle layers' bonds break, as few are new, and as vectors they lie within 0.35 Å of the crystal's on average. A bond that moves by over 1.2 Å counts as broken.", "known_errors": ["r²SCAN+rVV10's bare surface energies, as means over Wulff shapes, against 17 measured on oxides, nearly all by calorimetry on powders: 28% off on average (our mark is 25%), and 7 are too large in size; the changes between them are 79% off (mark 50%), and 37 of 49 go the right way. This missed our marks. The measurements disagree too: monoclinic ZrO2 has 3.45 J/m² by its heat of solution (Radha et al., 2009), and 1.93 by that of adsorbing water (Drazin and Castro, 2015).", "r²SCAN+rVV10's shifts of the outer atoms, against 18 from diffraction on TiO2, Al2O3, MgO and ZnO: 64% off on average (our mark is 40%), and 12 are too large in size; 16 of 18 have the right sign. This missed our marks.", "The crystals' ionisation energies in HSE06, one-shot or self-consistent, against 9 from photoemission on oxides and GaN: 7% off on average (our mark is 10%), and 3 are too large in size; the changes between them are 71% off (mark 50%), and 24 of 27 go the right way. This missed our marks.", "A search with twice the effort, from another seed, found a lower form, by over 0.02 J/m², in 0 of 40 bare films that keep their phase. The largest gain was 0.00 J/m², or 0% of their mean surface energy.", "The records give the forms so found, but a film with no such start may have missed as much.", "In PBEsol, Quantum ESPRESSO's energies for each area differ from VASP's by 1.1% on average, in 82 of our bare films.", "On average over the 27 of our bare Al2O3 films that had both, one-shot HSE06 differs from self-consistent HSE06 by 0.2% in the energy for each area, +0.06 eV (+0.8%) in the ionisation energy and -0.01 eV (-0.2%) in the gap."], "doubts": ["Some of these results are doubtful; see the notes after them."], "thickness_at_the_crystal's_density_nm": 1.02, "r²SCAN+rVV10_phase": "Of the 100 bonds that its middle has as cut, it has broken 8, and it has made 6 new. As vectors they lie 0.29 Å from the crystal's. The coordination there is 4.8. That fails our marks, as its faces' rearrangement reaches its middle. But we count it as keeping its phase, since each half lies within 0.2 Å of a face of our film of 9 layers, which passes them, and their surface energies agree within 0.05 J/m² in r²SCAN+rVV10. It is only metastable, as another film that was found lies 0.22 eV a cell (8 meV per cation) lower in r²SCAN+rVV10, at the same lattice. Of the 90 bonds that that one's middle has as cut, it has broken 15, and it has made 3 new. As vectors they lie 0.56 Å from the crystal's. The coordination there is 4.4. So it has left its phase, as it was cut. Of the compound's crystals that we calculated, each turned and strained to fit, the nearest to its middle is θ (C2/m), with the atoms a root-mean-square 0.45 Å off, and the next is α (corundum, R-3c), at 0.88 Å. That is no close fit.", "energies": {"about": "The film's energy over that of its crystal, for the area of its two faces, so it's their mean.", "surface_energy_J_per_m2": {"r²SCAN+rVV10": 2.154, "r²SCAN": 1.923, "PBEsol": 1.782, "LDA": 2.025, "one-shot HSE06": 1.733, "spread_as_percent_of_the_main_value": 20}, "the_compound's_usual_phase": "α (corundum, R-3c)", "the_film's_energy_over_that_phase's_crystal_meV_per_cation": {"r²SCAN+rVV10": 692.2, "r²SCAN": 603.7, "PBEsol": 603.8, "LDA": 706.2, "one-shot HSE06": 540.0}, "its_own_crystal's_part_of_that_meV_per_cation": {"r²SCAN+rVV10": 76.9, "r²SCAN": 54.6, "PBEsol": 94.7, "LDA": 127.8, "one-shot HSE06": 45.1}}, "r²SCAN+rVV10_stress": {"about": "The film's stress beyond its crystal's, as the mean of its two faces. It's positive where a face would shrink, and x is along the cell's first axis.", "surface_stress_N_per_m": {"xx": -0.37, "yy": 3.41, "xy": 0.58}}, "levels_eV": {"the_top's_vacuum_over_the_bottom's": {"r²SCAN+rVV10": 0.0, "r²SCAN": 0.0, "PBEsol": 0.0, "LDA": 0.0}, "about_the_edges": "Against the vacuum beside each face. The film's own edges are its last filled and first empty levels, wherever in the film they lie. The crystal's edges are those of the bulk, placed by the mean potential at the middle layers' cations, so they leave out surface states and confinement.", "the_film's_own_edges": {"r²SCAN+rVV10": {"top": {"ionisation_energy": 7.29, "electron_affinity": 3.66}, "bottom": {"ionisation_energy": 7.29, "electron_affinity": 3.66}, "gap": 3.63}, "one-shot HSE06": {"top": {"ionisation_energy": 8.13, "electron_affinity": 3.47}, "bottom": {"ionisation_energy": 8.13, "electron_affinity": 3.47}, "gap": 4.66}}, "the_crystal's_edges": {"r²SCAN+rVV10": {"top": {"ionisation_energy": 8.6, "electron_affinity": 3.04}, "bottom": {"ionisation_energy": 8.61, "electron_affinity": 3.04}, "gap": 5.56}, "one-shot HSE06": {"top": {"ionisation_energy": 9.45, "electron_affinity": 2.88}, "bottom": {"ionisation_energy": 9.45, "electron_affinity": 2.88}, "gap": 6.57}}}, "r²SCAN+rVV10_structure": {"about": "Coordinations are Hoppe's effective ones, with their weighted bond lengths. An anion's charge is Bader's, with its hydrogens'. A face's anions are those down to 1.2 Å under its outer layer of cations.", "space_group_within_0.05_A": "P2/m", "its_cut_leaves_two_like_faces": true, "the_crystal": {"coordination": 4.9, "bond_A": 1.85, "bader_charge_e": 2.5, "anions": ["4 O on 3 cations at 1.81 Å, -1.66 e", "2 O on 4 cations at 1.93 Å, -1.68 e"]}, "layers_of_cations_from_the_top": {"coordination": [4.2, 4.5, 4.7, 4.9, 4.7, 4.5, 4.2], "bond_A": [1.833, 1.811, 1.849, 1.85, 1.849, 1.811, 1.833], "bader_charge_e": [2.49, 2.49, 2.51, 2.5, 2.51, 2.49, 2.49]}, "spacings_between_them_A": [1.651, 1.409, 1.467, 1.467, 1.409, 1.651], "their_changes_from_the_crystal's_percent": [13.7, -3.0, 1.0, 1.0, -3.0, 13.7], "each_face's_anions_and_any_foreign_ones_inside": {"top": ["2 O on 2 cations at 1.75 Å, -1.62 e", "4 O on 3 cations at 1.85 Å, -1.66 e"], "bottom": ["2 O on 2 cations at 1.75 Å, -1.62 e", "4 O on 3 cations at 1.85 Å, -1.66 e"]}, "cell_A": [[5.61, 0.0, 0.0], [2.755, 11.42, 0.0], [0.0, 0.0, 25.5]], "fractional_positions": {"O": "0.0360 0.8513 0.7250; 0.9663 0.1504 0.7249; 0.8704 0.6555 0.6683; 0.1325 0.3460 0.6682; 0.7559 0.9895 0.6673; 0.2466 0.0120 0.6673; 0.6106 0.8203 0.6163; 0.3921 0.1811 0.6163; 0.7571 0.4999 0.6141; 0.2458 0.5016 0.6141; 0.0770 0.8266 0.6114; 0.9257 0.1748 0.6114; 0.7382 0.0063 0.5580; 0.2646 0.9951 0.5580; 0.4573 0.6613 0.5567; 0.5454 0.3401 0.5567; 0.9024 0.6739 0.5550; 0.1003 0.3275 0.5550; 0.0591 0.8414 0.5000; 0.3883 0.1736 0.5000; 0.7614 0.4934 0.5000; 0.2412 0.5080 0.5000; 0.6144 0.8277 0.5000; 0.9436 0.1599 0.5000; 0.1003 0.3274 0.4450; 0.9023 0.6739 0.4450; 0.5454 0.3401 0.4433; 0.4572 0.6612 0.4433; 0.7381 0.0062 0.4420; 0.2645 0.9950 0.4419; 0.9256 0.1748 0.3886; 0.0768 0.8266 0.3886; 0.2457 0.5015 0.3859; 0.7570 0.4998 0.3859; 0.3920 0.1810 0.3837; 0.6105 0.8203 0.3837; 0.7557 0.9894 0.3327; 0.2464 0.0119 0.3327; 0.1324 0.3459 0.3317; 0.8703 0.6554 0.3317; 0.9661 0.1503 0.2750; 0.0359 0.8511 0.2750", "Al": "0.0011 0.0008 0.7125; 0.8806 0.8214 0.6694; 0.1220 0.1801 0.6694; 0.0015 0.5008 0.6587; 0.3019 0.9112 0.6174; 0.7008 0.0902 0.6174; 0.6820 0.6606 0.6081; 0.3207 0.3408 0.6081; 0.7877 0.4093 0.5584; 0.2150 0.5921 0.5583; 0.8527 0.8454 0.5567; 0.1501 0.1559 0.5567; 0.3334 0.3440 0.5000; 0.7004 0.0899 0.5000; 0.6692 0.6573 0.5000; 0.3023 0.9114 0.5000; 0.8526 0.8454 0.4433; 0.1500 0.1559 0.4433; 0.2150 0.5921 0.4416; 0.7877 0.4093 0.4416; 0.3206 0.3407 0.3919; 0.6820 0.6605 0.3919; 0.7007 0.0901 0.3826; 0.3018 0.9111 0.3826; 0.0014 0.5007 0.3413; 0.1218 0.1800 0.3306; 0.8804 0.8213 0.3306; 0.0010 0.0007 0.2875"}}, "notes_on_the_results": {"doubts": ["No barrier towards the lower film was calculated, so this one may only rest on a shoulder on the way there."]}, "run_times": ["a crystal's r²SCAN+rVV10 relaxation in VASP, with steps from PET-MAD (10 atoms): 394 s on 16 vCPUs (Intel Xeon).", "a search of the faces with the learned potential PET-MAD, 5 runs (70 atoms): 332 to 1,233 s each on 16 vCPUs (AMD EPYC, Intel Xeon).", "a film's r²SCAN+rVV10 relaxation in VASP, with steps from PET-MAD, 11 runs (70 atoms): 566 to 2,146 s each on 16 vCPUs (AMD EPYC, Intel Xeon).", "relaxations with the learned potential PET-MAD, 4 runs (70 atoms): 45 to 73 s each on 8 vCPUs (AMD EPYC, Intel Xeon).", "a film's single points in VASP, in r²SCAN+rVV10, r²SCAN, PBEsol and the LDA, with Bader's charges by critic2 (70 atoms): 931 s on 16 vCPUs (Intel Xeon).", "a film's one-shot HSE06 single point in VASP, after one in r²SCAN+rVV10 (70 atoms): 561 s on 32 vCPUs (AMD EPYC).", "a crystal's single points in VASP, in r²SCAN+rVV10, r²SCAN, PBEsol and the LDA, with Bader's charges by critic2, 2 runs (10 atoms): 185 to 403 s each on 8 vCPUs (AMD EPYC).", "a crystal's one-shot HSE06 single point in VASP, after one in r²SCAN+rVV10, 3 runs (10 atoms): 99 to 435 s each on 8 vCPUs (AMD EPYC).", "a crystal's single points in VASP, in r²SCAN+rVV10, r²SCAN, PBEsol and the LDA, with Bader's charges by critic2 (10 atoms): 132 s on 16 vCPUs (AMD EPYC).", "a crystal's r²SCAN+rVV10 relaxation in VASP, with steps from PET-MAD (10 atoms): 409 s on 8 vCPUs (AMD EPYC)."]}